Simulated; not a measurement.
{"material": "amorphous SiO₂/largely crystalline HfO₂ with an oxide layer of 75% Li and 25% Ga", "family": "dipole layers between amorphous silica and largely crystalline hafnia", "design": {"dopant": "Li", "codopant": "Ga", "share": 25}, "added_cations_1e14_per_cm2": {"Ga": 1.81, "Li": 5.44}, "method": "Learned potentials made this structure. NEP89 quenched the two films, and PET-MAD relaxed them, and then, with every mass set to 25 u, melted the middle of the stack at 5000 K, held it at 3200 K for 4.5 ps, cooled it to 1400 K in 9 ps and then to 100 K, and relaxed it. r²SCAN at 500 eV (PAW, Γ point, dipole correction) then relaxed it for up to 12 steps, towards 0.12 eV/Å. Atoms tagged 0 stayed where the potentials put them, and those tagged 2 moved as one body. The undoped stacks' and crystalline oxides' values were calculated beforehand in the DFT code, with the same PAW files. A threshold shift is the vacuum step of a blank, which is the same stack with a layer of HfO₂, less this stack's.", "check_against_measurements": "This method missed its check: for six elements, differences between mean shifts were 0.32 V off, where 0.25 was allowed and predicting no change gives 0.44. That supports a large change's direction, and not its size. The other quantities are unchecked. No measured shift was compared for Ga. No measured shift was compared for Li.", "limits": "There is no silicon channel, gate metal or fixed charge, and the layer was put at the interface by hand. The potentials have no explicit long-range electrostatics. PET-MAD's energies favour large dipoles more than r²SCAN's do, so it probably exaggerates differences between layers. The slab's free faces can set its gap. The melt's height is fixed by an assumed volume for each oxide, which the added thickness mostly repeats.", "note": "This is one small glass. Its step scatters from glass to glass by 0.6 to 1.2 V, depending on the layer, so only the mean of many is a prediction. A state's shares are as the DFT code divides it among the atoms, and another division would give other shares.", "zero_of_the_shifts": "The blank only adds HfO₂ to HfO₂, which should shift nothing, yet its vacuum step lies 0.26 ± 0.05 V from that of the stack with no layer, for an unknown cause. So the zero of these shifts is unsure by about that much, and those from the blank were mostly more negative than the measured ones.", "threshold_shift_of_all_cells_V": {"mean": -0.715, "standard_error": 0.075, "cells": 126, "mean_from_the_stack_with_no_layer": -0.449}, "r2SCAN": {"vacuum_step_hafnia_less_silica_eV": 0.218, "slab_gap_eV": 3.14, "highest_filled_state_shares": {"O": 0.96, "Si": 0.0, "Hf": 0.04, "Li": 0.0, "Ga": 0.0}, "lowest_empty_state_shares": {"O": 0.45, "Si": 0.02, "Hf": 0.46, "Li": 0.06, "Ga": 0.01}, "threshold_shift_V": -2.142, "largest_force_left_eV_per_angstrom": 0.104, "dopants": {"Ga": {"effective_coordination_number": 3.85, "oxygen_bond_angstrom": 1.836, "share_of_its_oxygens_on_Si": 0.62, "share_of_its_oxygens_on_Hf": 0.5}, "Li": {"effective_coordination_number": 2.92, "oxygen_bond_angstrom": 1.938, "share_of_its_oxygens_on_Si": 0.63, "share_of_its_oxygens_on_Hf": 0.84}}, "Si_O_Si_bridges": 39, "oxygens_on_one_Si": 18, "O_O_bonds": 0}, "structure_from_the_learned_potentials": {"cell_angstrom": [10.5, 10.5, 28.0], "elements": "O O O O O Si O Si O O O O Si O Si O Si O Si O O O O Si O Si Si Si O Si O O O Si O Si Si O Si Si O O Si O O Si O Si O O O O O O O Si Si O O O O Si O O O O O O Si O O Si O O O O Hf O Hf Hf Hf Hf O O O O O O O Hf O O O O O O Hf O Hf Hf O O O O O O Hf O O O O Hf O Hf O O O Hf O Hf O O O O Hf O O O O O Hf Hf Hf O O Hf Hf O O Hf O Hf Hf Hf Li O O O Li O Li Li Li Ga O Ga Li O", "tags": "11101000101010011001111111101001000111111101001000110011101000000100001011211122222121222121112122121111212211212121222222112212221211111211211211111111111111", "positions_angstrom": [[4.05, 1.921, 10.236], [1.489, 7.256, 12.782], [6.133, 4.732, 11.595], [7.817, 4.798, 8.184], [2.264, 4.75, 14.718], [1.522, 1.25, 6.433], [5.402, 3.393, 7.927], [4.64, 0.647, 6.564], [5.487, 9.982, 14.034], [2.52, 8.545, 5.613], [4.088, 4.784, 9.95], [1.077, 5.396, 6.914], [4.508, 0.463, 9.649], [9.558, 6.74, 8.145], [8.636, 4.002, 7.028], [9.548, 0.929, 9.434], [2.211, 8.24, 11.722], [3.071, 0.876, 6.319], [10.462, 2.067, 8.786], [7.999, 5.594, 12.855], [2.344, 7.781, 10.142], [7.608, 6.556, 10.172], [7.774, 9.895, 12.436], [10.442, 4.005, 10.975], [1.825, 1.729, 11.714], [2.328, 8.596, 16.652], [4.712, 7.388, 12.9], [1.106, 8.886, 6.33], [6.701, 1.928, 12.146], [4.436, 5.568, 5.932], [0.708, 10.421, 5.87], [9.286, 3.202, 11.825], [4.964, 9.688, 5.931], [10.241, 6.297, 6.726], [1.336, 2.779, 5.828], [8.889, 10.327, 13.499], [4.484, 4.703, 11.487], [10.018, 0.59, 12.557], [8.362, 2.056, 15.654], [1.131, 0.498, 12.486], [3.712, 8.512, 12.323], [9.667, 5.149, 10.133], [2.011, 4.146, 6.46], [1.353, 9.608, 11.649], [1.316, 8.785, 7.957], [4.153, 4.334, 8.412], [7.678, 9.748, 16.339], [5.995, 3.208, 6.403], [0.04, 7.7, 5.948], [4.352, 5.691, 7.553], [7.727, 3.448, 14.886], [9.576, 9.178, 14.43], [7.597, 3.036, 6.297], [9.241, 5.176, 6.058], [3.064, 10.18, 9.511], [3.416, 2.011, 11.717], [7.087, 6.173, 11.662], [9.753, 3.099, 7.769], [6.082, 7.366, 12.043], [5.626, 4.54, 5.538], [3.855, 8.33, 7.852], [4.02, 8.399, 6.222], [4.667, 7.1, 5.486], [5.421, 1.825, 5.799], [1.115, 1.322, 7.978], [5.552, 10.238, 10.602], [2.792, 3.655, 7.813], [5.012, 0.698, 8.148], [2.661, 8.774, 8.874], [3.067, 4.83, 5.418], [0.624, 3.045, 9.885], [8.626, 5.834, 9.114], [2.92, 9.167, 15.276], [5.854, 0.415, 18.932], [2.21, 2.17, 22.581], [2.289, 1.447, 16.421], [3.916, 7.106, 18.416], [4.446, 2.506, 17.799], [7.459, 8.568, 22.154], [2.208, 5.982, 21.058], [0.459, 8.569, 22.156], [0.459, 3.318, 22.156], [7.459, 7.095, 20.766], [10.27, 6.49, 16.656], [0.458, 9.82, 20.572], [2.76, 7.026, 16.684], [0.46, 1.846, 20.766], [5.71, 7.423, 22.58], [0.46, 4.57, 20.573], [5.788, 3.306, 16.62], [9.207, 9.862, 22.527], [3.782, 3.498, 12.249], [2.123, 0.928, 18.934], [2.17, 6.137, 18.955], [9.208, 2.17, 22.58], [8.463, 8.362, 18.217], [3.96, 8.568, 22.157], [7.458, 1.845, 20.766], [5.998, 8.824, 15.648], [5.708, 5.982, 21.058], [4.39, 2.492, 15.14], [3.128, 9.036, 18.037], [7.284, 1.819, 16.863], [4.353, 4.77, 16.546], [2.208, 7.421, 22.582], [5.595, 6.114, 18.996], [5.708, 0.732, 21.055], [9.209, 7.421, 22.581], [7.618, 7.153, 15.931], [9.073, 5.676, 18.903], [3.957, 4.568, 20.575], [0.44, 5.465, 18.197], [7.458, 9.819, 20.57], [3.724, 0.505, 14.718], [3.957, 9.818, 20.573], [5.557, 7.896, 17.376], [2.206, 9.863, 22.53], [2.208, 0.733, 21.056], [0.459, 7.096, 20.767], [9.209, 0.733, 21.055], [5.709, 2.172, 22.581], [5.708, 4.614, 22.532], [7.104, 4.651, 17.338], [0.761, 9.054, 16.672], [7.459, 3.317, 22.156], [3.959, 1.846, 20.767], [4.113, 0.963, 12.706], [3.958, 7.094, 20.77], [7.456, 4.569, 20.573], [2.206, 4.612, 22.533], [7.688, 10.314, 18.31], [9.209, 5.982, 21.057], [7.271, 6.561, 17.957], [9.354, 0.82, 18.714], [4.842, 10.438, 16.434], [0.681, 1.636, 17.726], [3.997, 0.567, 18.179], [9.208, 4.611, 22.529], [1.17, 3.64, 17.578], [9.354, 8.287, 16.329], [5.709, 9.863, 22.529], [2.876, 3.495, 16.132], [7.644, 3.426, 12.814], [3.959, 3.317, 22.157], [3.786, 6.145, 15.427], [5.018, 7.293, 14.463], [3.922, 5.95, 12.416], [1.069, 4.578, 11.923], [10.44, 9.878, 9.152], [8.277, 1.076, 14.366], [1.065, 9.325, 14.607], [7.906, 3.894, 18.932], [8.021, 5.625, 14.912], [6.025, 0.178, 12.339], [1.758, 0.44, 13.944], [1.896, 5.522, 13.15], [8.58, 0.928, 11.018], [9.847, 2.076, 16.234]]}, "structure_after_r2SCAN": {"cell_angstrom": [10.5, 10.5, 28.0], "elements": "O O O O O Si O Si O O O O Si O Si O Si O Si O O O O Si O Si Si Si O Si O O O Si O Si Si O Si Si O O Si O O Si O Si O O O O O O O Si Si O O O O Si O O O O O O Si O O Si O O O O Hf O Hf Hf Hf Hf O O O O O O O Hf O O O O O O Hf O Hf Hf O O O O O O Hf O O O O Hf O Hf O O O Hf O Hf O O O O Hf O O O O O Hf Hf Hf O O Hf Hf O O Hf O Hf Hf Hf Li O O O Li O Li Li Li Ga O Ga Li O", "tags": "11101000101010011001111111101001000111111101001000110011101000000100001011211122222121222121112122121111212211212121222222112212221211111211211211111111111111", "positions_angstrom": [[4.023, 1.968, 10.17], [1.385, 7.032, 12.56], [6.032, 4.718, 11.619], [7.817, 4.798, 8.184], [2.17, 4.822, 14.762], [1.522, 1.25, 6.433], [5.402, 3.393, 7.927], [4.64, 0.647, 6.564], [5.282, 10.15, 14.029], [2.52, 8.545, 5.613], [4.072, 4.835, 9.929], [1.077, 5.396, 6.914], [4.481, 0.489, 9.641], [9.558, 6.74, 8.145], [8.636, 4.002, 7.028], [9.54, 0.918, 9.386], [2.121, 8.178, 11.724], [3.071, 0.876, 6.319], [10.462, 2.067, 8.786], [7.96, 5.572, 12.8], [2.301, 7.8, 10.123], [7.544, 6.508, 10.142], [7.606, 10.015, 12.612], [10.239, 3.947, 10.979], [1.735, 1.558, 11.397], [2.129, 8.815, 16.606], [4.651, 7.39, 12.886], [1.106, 8.886, 6.33], [6.409, 2.06, 12.204], [4.436, 5.568, 5.932], [0.708, 10.421, 5.87], [8.928, 3.11, 11.496], [4.964, 9.688, 5.931], [10.241, 6.297, 6.726], [1.336, 2.779, 5.828], [8.8, 10.592, 13.487], [4.389, 4.715, 11.489], [9.908, 0.665, 12.404], [8.217, 2.332, 15.632], [1.032, 0.522, 12.412], [3.612, 8.481, 12.32], [9.695, 5.229, 10.155], [2.011, 4.146, 6.46], [1.247, 9.528, 11.794], [1.316, 8.785, 7.957], [4.153, 4.334, 8.412], [7.54, 10.029, 16.263], [5.995, 3.208, 6.403], [0.04, 7.7, 5.948], [4.352, 5.691, 7.553], [7.604, 3.725, 14.924], [9.554, 9.64, 14.548], [7.597, 3.036, 6.297], [9.241, 5.176, 6.058], [3.052, 10.188, 9.496], [3.255, 2.033, 11.593], [7.012, 6.145, 11.639], [9.753, 3.099, 7.769], [6.028, 7.359, 12.029], [5.626, 4.54, 5.538], [3.855, 8.33, 7.852], [4.02, 8.399, 6.222], [4.667, 7.1, 5.486], [5.421, 1.825, 5.799], [1.115, 1.322, 7.978], [5.51, 10.286, 10.622], [2.792, 3.655, 7.813], [5.012, 0.698, 8.148], [2.661, 8.774, 8.874], [3.067, 4.83, 5.418], [0.556, 3.096, 9.885], [8.626, 5.834, 9.114], [2.599, 9.572, 15.272], [5.716, 0.716, 18.869], [2.063, 2.531, 22.509], [1.985, 1.689, 16.345], [3.787, 6.988, 18.089], [4.178, 2.653, 17.74], [7.313, 8.929, 22.082], [2.061, 6.342, 20.987], [0.312, 8.93, 22.084], [0.313, 3.678, 22.084], [7.313, 7.456, 20.694], [10.132, 6.754, 16.62], [0.312, 10.18, 20.5], [2.516, 7.252, 16.425], [0.313, 2.207, 20.694], [5.564, 7.784, 22.508], [0.313, 4.93, 20.501], [5.584, 3.503, 16.676], [9.06, 10.223, 22.455], [3.462, 3.566, 12.109], [2.002, 1.155, 18.864], [1.99, 6.411, 18.856], [9.061, 2.531, 22.508], [8.297, 8.649, 18.158], [3.813, 8.928, 22.085], [7.311, 2.206, 20.694], [5.916, 9.004, 15.586], [5.562, 6.342, 20.986], [4.267, 2.8, 15.161], [3.028, 9.107, 17.964], [7.096, 2.044, 16.796], [4.074, 5.117, 16.819], [2.062, 7.782, 22.51], [5.514, 6.363, 18.938], [5.561, 1.093, 20.984], [9.062, 7.782, 22.509], [7.54, 7.408, 15.836], [8.903, 5.975, 18.839], [3.81, 4.928, 20.503], [0.268, 5.722, 18.172], [7.312, 10.179, 20.498], [3.588, 0.759, 14.704], [3.81, 10.178, 20.501], [5.419, 8.049, 17.247], [2.06, 10.224, 22.458], [2.062, 1.093, 20.985], [0.313, 7.456, 20.695], [9.062, 1.094, 20.983], [5.562, 2.533, 22.509], [5.562, 4.974, 22.46], [6.924, 4.882, 17.295], [0.591, 9.366, 16.828], [7.312, 3.678, 22.084], [3.812, 2.206, 20.695], [3.959, 1.08, 12.662], [3.812, 7.455, 20.698], [7.31, 4.929, 20.501], [2.059, 4.973, 22.461], [7.526, 10.59, 18.262], [9.062, 6.343, 20.985], [7.144, 6.81, 17.884], [9.164, 1.137, 18.7], [4.681, 10.625, 16.403], [0.471, 1.867, 17.82], [3.848, 0.577, 18.207], [9.062, 4.972, 22.458], [0.955, 3.86, 17.627], [9.245, 8.558, 16.316], [5.563, 10.224, 22.457], [2.683, 3.637, 16.28], [7.54, 3.408, 12.85], [3.812, 3.678, 22.085], [3.539, 6.242, 15.288], [4.928, 7.402, 14.453], [3.899, 5.938, 12.456], [0.613, 4.286, 12.261], [10.369, 9.834, 9.156], [8.254, 1.53, 14.172], [0.794, 10.536, 15.223], [7.769, 4.205, 18.91], [7.921, 5.783, 14.872], [5.878, 0.284, 12.363], [1.629, 0.88, 13.838], [1.702, 5.367, 13.137], [8.6, 1.192, 10.924], [9.686, 2.214, 16.232]]}, "run_times": ["melt and quench of 2 cells with the learned potential PET-MAD, 64 runs (158 atoms): 2,067 to 6,569 s each on 4 vCPUs (AMD EPYC, Intel Xeon).", "r²SCAN relaxation, 126 runs (158 atoms): 96 to 869 s each on 16 vCPUs (AMD EPYC, Intel Xeon).", "HSE06 single point, 4 runs (158 atoms): 362 to 880 s each on 16 vCPUs (AMD EPYC, Intel Xeon)."]}